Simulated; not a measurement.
{"formula": "HfTe2", "space_group": "P-3m1", "property": "relaxed structure and ground state", "method": {"name": "vdW-DF3-opt2", "program": "VASP 6.6.1", "in_general": "The crystal is relaxed with density functional theory in VASP, a plane-wave PAW code, using vdW-DF3-opt2, a nonlocal van der Waals functional, with spin. DFT starts from a learned potential's guess (PET-MAD or PET-OMat) where that lies near the starting structure, and from the starting structure too where the guess goes far. A few collinear magnetic orders are tried wherever a moment survives, and the relaxation keeps the starting symmetry unless such an order lowers it. All this is at 0 K, for perfectly ordered crystals, without zero-point energy, spin–orbit coupling or a Hubbard U. VASP gives the energies, forces and stresses, and our own optimiser moves the atoms and the cell, with the stress corrected for the finite cutoff."}, "structure": {"cell": {"a": 3.922, "c": 6.655}, "sites": [["Hf", "1a", 0, 0, 0], ["Te", "2d", "1/3", "2/3", 0.2674]], "relaxed_in": "vdW-DF3-opt2", "starting_structure": "a calculated one from the Materials Project", "before_relaxation": {"space_group": "P-3m1", "cell": {"a": 3.992, "c": 7.032}, "sites": [["Hf", "1a", 0, 0, 0], ["Te", "2d", "1/3", "2/3", 0.2473]]}}, "values": {"volume_Å3_per_atom": 29.56, "density_g_per_cm3": 8.12, "formation_energy_eV_per_atom": -0.811, "band_gap_eV": 0.0, "magnetic_order": "none"}, "notes_on_the_results": {"notes": ["Relaxed HfTe₂: space group P-3m1, 3 atoms in the primitive cell, 29.56 Å³ per atom, 8.12 g/cm³", "Neighbours: Hf has 6 Te at 2.88 Å [HfTe₆ octahedron, angles 86 to 94°]. Te has 3 Hf at 2.88 Å. The shortest Hf–Hf distance is 3.92 Å.", "The strongest bonds, judged by their lengths, form layers, and the shortest contact between those is Te–Te at 3.84 Å.", "Formation energy: −0.811 eV per atom, from hcp Hf (space group P6_3/mmc) and trigonal Te (space group P3_121).", "Magnetism: no moments. No lower state came from starting with parallel spins.", "Band gap (vdW-DF3-opt2): none, so it is a metal. Its electrons could fill whole bands, but these overlap the next by at least 0.72 eV. The density of states at the Fermi level, averaged over about 0.1 eV, is 0.29 per eV per atom."]}, "run_times": {"this_calculation": ["VASP, vdW-DF3-opt2 single point, 3 runs (3 atoms, light settings): from 24 s (320 k-points) to 40 s (320 k-points, spin-polarised) on 16 vCPUs, summing to 94 s.", "The learned potential PET-OMat, finite-difference Hessian to precondition DFT's relaxation, 2 runs (3 atoms): 9 to 10 s each on 4 vCPUs (AMD EPYC).", "VASP, vdW-DF3-opt2 relaxation, 2 runs (3 atoms): 1.9 min (243 k-points, 6 steps) and 3.4 min (1,536 k-points, 3 steps) on 16 vCPUs (AMD EPYC).", "VASP, vdW-DF3-opt2 single point with band energies (3 atoms, 576 k-points, bands at 161 k-points): 40 s on 16 vCPUs (AMD EPYC).", "Together these used 2.0 vCPU-hours."]}}